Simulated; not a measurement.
{"formula": "Ca2Pt6AlB", "space_group": "R-3m", "property": "Bader charges", "method": {"name": "r²SCAN, with Bader's analysis of the density", "program": "our DFT code", "known_error": "In our tests on over 100 crystals, our DFT code's and VASP's mean charges of an element differed by 0.01 e in the median, and by about 0.3 e at most, in perchlorates, where our DFT code's match a calculation with all the electrons."}, "notes": ["A Bader charge is not an oxidation state: in a salt it's usually smaller, and in an alloy it also counts how the atoms share the space.", "Our own script averages the atoms' charges, and gives any maximum of the density on a bond between two like atoms of a non-metal or metalloid to those atoms.", "Electrons between the atoms, as in an electride, count as an atom's unless the density has a maximum there.", "The values leave out spin–orbit coupling."], "values": {"mean_charges_e": {"Ca": 1.45, "Pt": -0.88, "Al": 2.05, "B": 0.35}, "mean_basin_volumes_Å3": {"Ca": 13.0, "Pt": 23.2, "Al": 5.9, "B": 5.3}}, "structure": {"cell": {"a": 5.638, "c": 19.224}, "sites": [["Ca", "6c", 0, 0, 0.2898], ["Pt", "18h", 0.1593, 0.8407, 0.103], ["Al", "3a", 0, 0, 0], ["B", "3b", 0, 0, 0.5]], "relaxed_in": "r²SCAN", "starting_structure": "a calculated one from the Alexandria database"}, "ground_state": {"method": "r²SCAN", "program": "our DFT code", "energy_above_hull_meV_per_atom": 91, "magnetic_order": "none"}, "run_times": {"this_property": ["Our DFT code, r²SCAN single point with Bader charges (10 atoms, 675 k-points): 79 s on 4 vCPUs (Intel Xeon)."]}}